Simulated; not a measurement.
{"formula": "CsKTcI6", "space_group": "P312", "property": "effective masses", "method": {"name": "r²SCAN+rVV10 without spin–orbit coupling or phonons, as the bare bands' conductivity masses, averaged over each edge's carriers at 300 K", "program": "The DFT code and BoltzTraP2 26.3.1"}, "notes": ["A carrier's mass is the harmonic mean over directions.", "The distance to the next band is the least at one k-point, among the states within 0.1 eV of the edge.", "The masses are averaged over magnetic domains.", "Spin–orbit coupling on its heavy atoms can change the masses markedly.", "The moments are held in their order, which a real crystal may have lost at 300 K. Another order, even of nearly the same energy, can halve or double a heavy mass.", "The remaining notes are on the crystal's structure and ground state.", "Without a U, the gap in r²SCAN+rVV10 of a compound with moments on an open d shell can be several times too narrow.", "With spin–orbit coupling a gap in r²SCAN+rVV10 is usually too narrow, so it needn't be nearer the real one than the gap without.", "r²SCAN+rVV10 can choose the wrong magnetic order, or give one to a crystal that really has none."], "caution": "Some of these results are doubtful; see the notes after them.", "values": {"electron_mass_mₑ": 14, "electron_masses_by_direction_mₑ": {"in the ab plane": 13, "along c": 21}, "electron_density_of_states_mass_mₑ": 11, "effective_density_of_conduction_states_at_300_K_per_cm3": 9.5e+20, "distance_to_the_next_conduction_band_of_its_spin_eV": 0.01, "hole_mass_mₑ": 28, "hole_masses_by_direction_mₑ": {"in the ab plane": 40, "along c": 17}, "hole_density_of_states_mass_mₑ": 12, "effective_density_of_valence_states_at_300_K_per_cm3": 1.1e+21, "distance_to_the_next_valence_band_of_its_spin_eV": 0.0}, "structure": {"cell": {"a": 8.387, "c": 7.221}, "sites": [["Cs", "1a", 0, 0, 0], ["K", "1d", "1/3", "2/3", 0.5], ["Tc", "1f", "2/3", "1/3", 0.5], ["I", "6l", 0.4065, 0.0633, 0.7226]], "relaxed_in": "r²SCAN+rVV10", "starting_structure": "a calculated one from the Alexandria database"}, "ground_state": {"method": "r²SCAN+rVV10", "program": "dft", "energy_above_hull_meV_per_atom": 126, "magnetic_order": "antiferromagnetic"}, "notes_on_the_results": {"notes": ["The magnetic cell is twice as large as the crystal's primitive cell. That folds the bands, so the next band can be the same one, brought from another wavevector.", "The remaining notes are on the crystal's structure and ground state.", "The ground state's band edges weren't searched for again with spin–orbit coupling, so its gap with that may be too wide."], "on_the_method": {"known_error": "We have no test on magnets or on bands as narrow as its electrons' and holes', whose masses depend strongly on the functional, and whose real carriers often hop as small polarons."}}, "run_times": {"this_property": ["r²SCAN+rVV10 single point with band energies, 5 runs (18 atoms, 48 k-points, spin-polarised): from 49 s (bands at 5 k-points) to 15 min (bands at 320 k-points) on 16 vCPUs, summing to 33 min.", "BoltzTraP2, band interpolation and Boltzmann transport (18 atoms, 30 bands, 131 irreducible k-points): 6 s on 4 vCPUs (Intel Xeon).", "Together these used 8.8 vCPU-hours."]}}